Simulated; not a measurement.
{"formula": "ZnS", "space_group": "P6_3mc", "property": "Seebeck coefficient against doping and temperature", "of": {"carriers": "holes"}, "method": {"name": "Boltzmann equation at a constant relaxation time, on r²SCAN's bands with spin–orbit coupling", "program": "The DFT code and BoltzTraP2 26.3.1", "known_error": "In our only tests with gaps over 1 eV in r²SCAN, on three oxides and TiCoSb, whose gaps reach 2.2 eV, it fell short of all 14 measured coefficients, typically by a third. Our checks add no k-points between the lines that a note describes, so a value can occasionally be off by several times what they show, above all where many bands cross near an edge, as in a supercell."}, "notes": ["Each mass is that of one parabolic band with as many holes and the same conductivity or Seebeck coefficient.", "The values without an axis are for grains of all orientations side by side.", "While one sign of carrier conducts, the coefficient depends on how the relaxation time changes with energy, and not on its length. The second set of values has scattering in proportion to the density of states, which in doped crystals missed measurements by more, nearly always falling short, and sometimes had the wrong sign.", "The highest power factor is sought among the dopings of 10¹⁷ to 10²¹ per cm³ that give the coefficient the carriers' own sign, and leave the Fermi level within 0.5 eV of the gap.", "Doping only moves the Fermi level in the static crystal's bands, which is crude at 10²¹ per cm³. Phonon drag and polarons are left out, and whether the crystal can be so doped or so heated isn't calculated.", "The remaining notes are on the crystal's structure and ground state.", "The gap in r²SCAN is typically 20 to 30% too narrow, by our tests."], "values": {"net_doping_per_cm3": [1e+18, 1e+19, 1e+20, 1e+21], "seebeck_coefficient_microvolt_per_K": {"300 K": [562, 367, 192, null], "600 K": [676, 479, 286, 118], "900 K": [733, 535, 339, 157]}, "seebeck_coefficient_with_scattering_by_density_of_states_microvolt_per_K": {"300 K": [481, 287, 124, null], "600 K": [605, 408, 222, null], "900 K": [671, 473, 280, null]}, "seebeck_coefficient_by_axis_microvolt_per_K": {"a": {"300 K": [566, 371, 194, 69], "600 K": [681, 483, 290, 122], "900 K": [739, 541, 344, 162]}, "c": {"300 K": [null, null, null, null], "600 K": [null, null, null, null], "900 K": [null, null, null, null]}}, "conductivity_over_relaxation_time_1e18_per_ohm_m_s": {"300 K": [0.02, 0.19, null, null], "600 K": [null, null, null, null], "900 K": [null, null, null, null]}, "conductivity_over_relaxation_time_by_axis_1e18_per_ohm_m_s": {"a": {"300 K": [0.023, 0.23, 2.2, 22], "600 K": [0.022, 0.22, 2.2, 22], "900 K": [0.022, 0.22, 2.2, 22]}, "c": {"300 K": [null, null, null, null], "600 K": [null, null, null, null], "900 K": [null, null, null, null]}}, "fermi_level_below_the_valence_band_top_eV": {"300 K": [-0.1, -0.04, 0.03, 0.18], "600 K": [-0.26, -0.14, -0.02, 0.17], "900 K": [-0.45, -0.27, -0.09, 0.14]}, "conductivity_mass_in_electron_masses": {"300 K": [1.4, 1.5, null, null], "600 K": [null, null, null, null], "900 K": [null, null, null, null]}, "seebeck_mass_in_electron_masses": {"300 K": [1.7, 1.7, 1.9, null], "600 K": [2.1, 2.1, 2.1, 2.2], "900 K": [2.1, 2.1, 2.2, 2.2]}, "highest_power_factor_over_relaxation_time_1e10_W_per_m_K2_s": {"300 K": null, "600 K": null, "900 K": null}, "doping_at_that_power_factor_per_cm3": {"300 K": null, "600 K": null, "900 K": null}, "seebeck_coefficient_at_that_power_factor_microvolt_per_K": {"300 K": null, "600 K": null, "900 K": null}, "with_a_coefficient_of_at_least_100_microvolt_per_K": {"highest_power_factor_over_relaxation_time_1e10_W_per_m_K2_s": {"300 K": null}, "doping_at_that_power_factor_per_cm3": {"300 K": null}, "seebeck_coefficient_at_that_power_factor_microvolt_per_K": {"300 K": null}}, "gap_of_these_bands_eV": 2.69}, "structure": {"cell": {"a": 3.811, "c": 49.799}, "sites": [["Zn", "2a", 0, 0, 0], ["Zn", "2a", 0, 0, 0.1252], ["Zn", "2a", 0, 0, 0.3126], ["Zn", "2b", "1/3", "2/3", 0.0626], ["Zn", "2b", "1/3", "2/3", 0.2501], ["Zn", "2b", "1/3", "2/3", 0.4375], ["Zn", "2b", "1/3", "2/3", 0.6876], ["Zn", "2b", "1/3", "2/3", 0.875], ["S", "2a", 0, 0, 0.0469], ["S", "2a", 0, 0, 0.172], ["S", "2a", 0, 0, 0.3594], ["S", "2b", "1/3", "2/3", 0.1095], ["S", "2b", "1/3", "2/3", 0.297], ["S", "2b", "1/3", "2/3", 0.4844], ["S", "2b", "1/3", "2/3", 0.7345], ["S", "2b", "1/3", "2/3", 0.9219]], "relaxed_in": "r²SCAN", "starting_structure": "a measured one from the Crystallography Open Database"}, "ground_state": {"method": "r²SCAN", "program": "dft", "energy_above_hull_meV_per_atom": 0, "magnetic_order": "none"}, "notes_on_the_results": {"notes": ["The bands have a gap of 2.69 eV, against a gap of 2.71 eV without spin–orbit coupling.", "The sums count the calculated bands' states within 1.2 eV of the band edges, with BoltzTraP2's limit on the Fermi function's argument (fd._FD_XMAX) set to 60. For the second set, our script finds the mean squared velocity at each energy in bins of 0.005 meV, on up to eight randomly shifted k-meshes.", "BoltzTraP2 interpolated the bands from 159 k-points that symmetry leaves distinct, and misses further points near the edges by about 3 meV. The crystal's lattice planes lie up to 49.8 Å apart, so each k-point near a band edge was put on a line of 16 across the zone, at right angles to those planes. As a check, the sums were repeated with lines of half as many, and with a Fourier series that is smoother from one line to the next, each time with other random shifts. That changes the given tables of Seebeck coefficients and conductivities by 5% or less, with a coefficient's size taken as at least 86 μV/K and at most 500. Any that it changes by over 5%, or doesn't give, is null, as is an axis's coefficient wherever its conductivity is. So is any mass or power factor that rests on one, or itself changes by over 10%, or whose best doping isn't settled."]}, "run_times": {"this_property": ["r²SCAN+SOC single point with band energies, 4 runs (32 atoms, 36 k-points): from 47 s (bands at 11 k-points) to 93 s (bands at 31 k-points) on 16 vCPUs (AMD EPYC), summing to 4.1 min.", "r²SCAN+SOC single point with band energies (32 atoms, 36 k-points, bands at 127 k-points): 7.7 min on 16 vCPUs (Intel Xeon).", "BoltzTraP2, band interpolation and Boltzmann transport, 3 runs (32 atoms, 94 bands): from 4.6 min (91 irreducible k-points) to 15 min (159 irreducible k-points) on 4 vCPUs, summing to 29 min.", "Together these used 5.1 vCPU-hours."]}}